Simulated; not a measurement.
{"formula": "K3Y2InSe6", "space_group": "C2/m", "property": "Bader charges", "method": {"name": "r²SCAN+rVV10, with Bader's analysis of the density", "program": "our DFT code", "known_error": "In our tests on over 100 crystals, our DFT code's and VASP's mean charges of an element differed by 0.01 e in the median, and by about 0.3 e at most, in perchlorates, where our DFT code's match a calculation with all the electrons."}, "notes": ["A Bader charge is not an oxidation state: in a salt it's usually smaller, and in an alloy it also counts how the atoms share the space.", "Our own script averages the atoms' charges, and gives any maximum of the density on a bond between two like atoms of a non-metal or metalloid to those atoms.", "The remaining notes are on the crystal's structure and ground state.", "The gap in r²SCAN+rVV10 is typically 20 to 30% too narrow, by our tests."], "values": {"mean_charges_e": {"K": 0.79, "Y": 1.98, "In": 1.28, "Se": -1.27}, "mean_basin_volumes_Å3": {"K": 21.2, "Y": 15.3, "In": 17.2, "Se": 37.6}}, "structure": {"cell": {"a": 7.169, "b": 12.42, "c": 7.941, "beta": 107.54}, "sites": [["K", "2a", 0, 0, 0], ["K", "4g", 0, 0.3319, 0], ["Y", "4h", 0, 0.1665, 0.5], ["In", "2d", 0, 0.5, 0.5], ["Se", "4i", 0.243, 0, 0.7062], ["Se", "8j", 0.2315, 0.337, 0.7057]], "relaxed_in": "r²SCAN+rVV10", "starting_structure": "a calculated one from the Alexandria database"}, "ground_state": {"method": "r²SCAN+rVV10", "program": "our DFT code", "energy_above_hull_meV_per_atom": 37, "magnetic_order": "none"}, "run_times": {"this_property": ["Our DFT code, r²SCAN+rVV10 single point with Bader charges (12 atoms, 108 k-points): 21 s on 16 vCPUs (Intel Xeon)."]}}